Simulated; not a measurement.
{"formula": "Ti5Ge3", "space_group": "P6_3/mcm", "property": "relaxed structure and ground state", "method": {"name": "PBEsol", "program": "VASP 6.6.1", "in_general": "The crystal is relaxed with density functional theory in VASP, a plane-wave PAW code, using PBEsol, a GGA functional, with spin. DFT starts from a learned potential's guess (PET-MAD or PET-OMat) where that lies near the starting structure, and from the starting structure too where the guess goes far. A few collinear magnetic orders are tried wherever a moment survives, and the relaxation keeps the starting symmetry unless such an order lowers it. All this is at 0 K, for perfectly ordered crystals, without zero-point energy, spin–orbit coupling, a Hubbard U or long-range dispersion forces. VASP gives the energies, forces and stresses, and our own optimiser moves the atoms and the cell, with the stress corrected for the finite cutoff."}, "values": {"volume_Å3_per_atom": 15.66, "density_g_per_cm3": 6.06, "formation_energy_eV_per_atom": -0.765, "band_gap_eV": 0.0, "magnetic_order": "none"}, "structure": {"cell": {"a": 7.499, "c": 5.145}, "sites": [["Ti", "4d", "1/3", "2/3", 0], ["Ti", "6g", 0.2503, 0, 0.25], ["Ge", "6g", 0.6102, 0, 0.25]], "relaxed_in": "PBEsol", "starting_structure": "a measured one from the Crystallography Open Database", "before_relaxation": {"space_group": "P6_3/mcm", "cell": {"a": 7.537, "c": 5.223}, "sites": [["Ti", "4d", "1/3", "2/3", 0], ["Ti", "6g", 0.23, 0, 0.25], ["Ge", "6g", 0.6, 0, 0.25]]}}, "measured": ["Measured at an unlisted temperature: a = 7.537 Å and c = 5.223 Å (Journal of Metals 3, 772, 1951; COD 1539020). The relaxed volume is 2.5% smaller. In the measured cell, the relaxed fractional coordinates put every atom within 0.16 Å of its measured place."], "notes_on_the_results": {"notes": ["Relaxed Ti₅Ge₃: space group P6_3/mcm, 16 atoms in the primitive cell, 15.66 Å³ per atom, 6.06 g/cm³", "Neighbours: Ti1 has 8 Ti (2 at 2.57 and 6 at 3.14 Å) and 6 Ge at 2.65 Å. Ti2 has 5 Ge (2 at 2.57, 1 at 2.70 and 2 at 2.78 Å) and 10 Ti (4 at 3.14, 4 at 3.18 and 2 at 3.25 Å). Ge has 9 Ti at 2.57 to 2.78 Å and 2 Ge at 3.06 Å.", "Formation energy: −0.765 eV per atom, from ω-Ti (space group P6/mmm; PBEsol puts this form 14 meV per atom lower than hcp Ti) and Ge (space group Fd-3m).", "Magnetism: no moments. No lower state came from starting with parallel spins.", "Band gap (PBEsol): none, so it is a metal. The density of states at the Fermi level, averaged over about 0.1 eV, is 0.59 per eV per atom."]}, "run_times": {"this_calculation": ["VASP, PBEsol single point, 4 runs (16 atoms): from 59 s (36 k-points, spin-polarised, light settings) to 2.2 min (150 k-points, spin-polarised, light settings) on 32 vCPUs, summing to 6.6 min.", "The learned potential PET-OMat, finite-difference Hessian to precondition DFT's relaxation, 2 runs (16 atoms): 11 to 18 s each on 4 vCPUs (AMD EPYC).", "VASP, PBEsol relaxation, 2 runs (16 atoms): 4.2 min (96 k-points, 4 steps) and 6.7 min (216 k-points, 3 steps) on 32 vCPUs.", "VASP, PBEsol single point with band energies (16 atoms, 216 k-points, bands at 68 k-points): 4.8 min on 32 vCPUs (Intel Xeon).", "Together these used 12 vCPU-hours."]}}